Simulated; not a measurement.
{"material": "amorphous La₈₀Ti₂₀ oxide", "nominal_atomic_percent": {"La": 30.77, "O": 61.54, "Ti": 7.69}, "how_its_cells_were_made": "The learned potential PET-MAD-S 1.6 cooled 6 melts of about 98 atoms (starting temperature 3600 to 4300 K) at 79 to 94 K/ps, with its pressure corrected to DFT's, to 45% of their starting temperature, and then to 300 K in a few ps. VASP, in r²SCAN+rVV10 without spin, then relaxed each glass's atoms and volume at 0 K. Springs kept the hot anions from pairing. So fast a quench leaves more disorder than a real glass has, and the composition may really crystallise or unmix.", "cell": "Number 4 of 6. One cell's values scatter about the glass's.", "atoms_in_the_cell": {"La": 30, "O": 59, "Ti": 7}, "structure": {"method": "A learned potential's quench, last relaxed in r²SCAN+rVV10 by our DFT code.", "cubic_cell_side_angstrom": 11.411, "positions_angstrom": {"La": [[8.26, 2.99, 7.04], [2.33, 2.48, 3.3], [9.47, 11.0, 7.94], [2.11, 6.46, 2.82], [2.11, 10.0, 2.54], [10.28, 1.15, 4.39], [5.93, 7.08, 2.61], [1.79, 2.71, 7.52], [10.73, 3.71, 1.54], [10.0, 6.9, 8.44], [7.77, 5.26, 10.95], [10.94, 8.83, 5.06], [4.59, 4.87, 5.15], [4.28, 4.25, 0.49], [1.77, 9.67, 8.16], [7.7, 6.98, 5.91], [1.21, 5.83, 10.69], [9.64, 7.23, 2.16], [5.21, 0.71, 2.11], [4.89, 1.14, 5.63], [0.04, 9.11, 11.3], [7.25, 1.66, 10.62], [4.26, 8.73, 5.5], [7.31, 3.44, 3.16], [5.24, 6.55, 8.78], [5.27, 10.89, 8.63], [7.71, 8.99, 10.83], [2.06, 6.21, 7.18], [10.75, 4.95, 5.04], [3.94, 8.35, 11.4]], "O": [[3.98, 1.78, 7.96], [5.72, 4.08, 9.72], [3.89, 8.22, 2.55], [3.81, 10.59, 0.96], [0.7, 7.79, 9.2], [7.11, 11.2, 1.0], [3.08, 10.37, 9.9], [5.75, 6.27, 0.37], [5.97, 3.4, 6.5], [8.61, 4.88, 1.77], [10.56, 2.2, 8.03], [7.6, 8.21, 1.55], [7.64, 6.79, 9.16], [11.28, 5.64, 2.8], [3.7, 11.28, 3.92], [3.79, 4.45, 7.66], [9.65, 10.35, 0.73], [4.85, 2.66, 3.82], [9.06, 10.4, 3.71], [8.59, 3.48, 9.43], [4.93, 0.91, 10.61], [6.74, 8.81, 4.54], [9.46, 7.1, 4.43], [3.41, 6.12, 10.27], [10.33, 4.87, 10.79], [0.09, 6.99, 6.37], [7.74, 10.94, 9.48], [6.32, 2.9, 1.05], [9.16, 1.46, 2.23], [5.5, 6.75, 6.46], [2.5, 1.69, 5.54], [9.74, 7.66, 10.94], [1.77, 4.45, 1.08], [0.12, 8.61, 2.71], [6.71, 5.48, 4.21], [1.49, 4.32, 5.8], [1.04, 0.33, 3.74], [3.28, 1.82, 1.15], [6.15, 10.57, 6.39], [0.12, 2.95, 3.54], [9.36, 8.82, 7.11], [5.57, 8.82, 9.79], [9.02, 3.14, 4.81], [6.71, 0.42, 3.97], [1.16, 11.36, 0.51], [1.79, 7.75, 0.66], [0.49, 4.51, 8.72], [8.62, 0.38, 6.01], [4.1, 5.2, 2.66], [0.4, 11.09, 6.4], [3.33, 10.78, 6.69], [6.57, 1.75, 8.38], [1.93, 1.54, 9.9], [3.07, 6.68, 5.03], [11.33, 10.81, 9.51], [3.42, 8.11, 7.68], [10.65, 2.2, 10.89], [1.91, 9.37, 4.91], [9.12, 5.22, 6.91]], "Ti": [[10.43, 3.45, 9.48], [7.42, 10.53, 4.97], [8.66, 11.12, 1.98], [3.25, 0.49, 11.12], [0.44, 0.83, 10.55], [5.15, 3.14, 8.19], [1.96, 11.25, 5.37]]}}, "density": {"method": "The volume that VASP's r²SCAN+rVV10 gave after the learned potential's quench.", "known_error": "It was 4% from the measured density (root mean square) in 45 oxide glasses and dense films.", "g_per_cm3": 6.09}, "thermal_conductivity": {"method": "Calculated by the harmonic theory of Allen and Feldman, in r²SCAN+rVV10 without spin, by our plane-wave PAW DFT code. That relaxed the cell's atoms again at its volume, to 0.003 eV/Å, and found its force constants by perturbation theory, at 500 eV and Γ. They were interpolated to 4×4×4 wavevectors, with the long-ranged forces of the Born charges. A mode's diffusivity sums its couplings to the others by the heat flux, and we gave that sum's delta function a Gaussian's standard deviation of 0.89 meV, which is four spacings of the lower half of the modes. The modes have Bose–Einstein statistics, and the structure is frozen at every temperature. Anharmonicity, the long free paths of sound waves, any electrons' heat and a film's interfaces are left out.", "known_error": "It usually reads low, and it failed its check on films. For about 55 bulk oxide glasses at room temperature, it gave a median 0.8 of the measured value, and 0.65 to 1.1 for eight in ten. About a quarter of those were measured as diffusivities, which we multiplied by our own heat capacities. For 19 oxide and nitride films the median was 0.8 too, but that range was 0.5 to 1.6, and it predicted the changes between one laboratory's films no better than assuming none. In–Zn and In–Ga–Zn oxides read 0.45 to 0.75, and no oxide of Hf or Zr could be checked. Other temperatures are nearly unchecked, and the cold values can be much lower still, as Si₃N₄'s was at 100 K.", "at_300_k_w_per_m_k": 0.777, "along_x_y_and_z_at_300_k_w_per_m_k": [0.839, 0.689, 0.803], "by_temperature_w_per_m_k": {"100 K": 0.434, "150 K": 0.578, "200 K": 0.673, "250 K": 0.735, "300 K": 0.777, "400 K": 0.826, "500 K": 0.852, "600 K": 0.868}}, "dielectric_response": {"method": "Perturbation theory in r²SCAN+rVV10 by our DFT code, on a shifted 2×2×2 mesh, with the ions' part from the harmonic modes at Γ. One soft mode can dominate that part in a cell.", "known_error": "These weren't themselves checked against measurements. In 356 oxide cells both constants were a median 2% above those of a method in VASP, whose static constant erred by about 25% against measured oxides. That one was 1.6 to 1.8 times too high for five of nine films with much La or Zr, and only 0.4 to 0.6 of the four highest measured constants, those of Nb₂O₅, SrTa₂O₆, LaLuO₃ and a bismuth borate.", "electronic_dielectric_constant": 4.52, "static_dielectric_constant": 28.7, "mean_born_charges_e": {"La": 4.16, "O": -2.63, "Ti": 4.37}}, "run_times": ["r²SCAN+rVV10 relaxation, perturbation theory with a field and Allen–Feldman sums in our DFT code (96 atoms): 671 s on 16 vCPUs (AMD EPYC)."]}